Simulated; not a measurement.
{"formula": "C10H9ClO3", "space_group": "P-1", "property": "Bader charges", "method": {"name": "r²SCAN+rVV10, with Bader's analysis of the density", "program": "our DFT code", "known_error": "In our tests on over 100 crystals, our DFT code's and VASP's mean charges of an element differed by 0.01 e in the median, and by about 0.3 e at most, in perchlorates, where our DFT code's match a calculation with all the electrons."}, "notes": ["Sites are numbered by element in the order of the structure's list, and are given only where an element's atoms differ by 0.05 e or more.", "A Bader charge is not an oxidation state: in a salt it's usually smaller, and in an alloy it also counts how the atoms share the space.", "Our own script averages the atoms' charges, and gives any maximum of the density on a bond between two like atoms of a non-metal or metalloid to those atoms.", "The remaining notes are on the crystal's structure and ground state.", "In a crystal of molecules, the gap in r²SCAN+rVV10 was typically 35 to 45% narrower than by G₀W₀ in our tests."], "structure": {"cell": {"a": 4.951, "b": 7.838, "c": 11.799, "alpha": 99.82, "beta": 88.74, "gamma": 101.4}, "sites": [["C", "2i", 0.0073, 0.0586, 0.3263], ["C", "2i", 0.0563, 0.7789, 0.6665], ["C", "2i", 0.1357, 0.1051, 0.748], ["C", "2i", 0.2193, 0.0391, 0.4047], ["C", "2i", 0.2462, 0.7205, 0.7346], ["C", "2i", 0.3231, 0.7975, 0.8487], ["C", "2i", 0.3515, 0.5696, 0.6848], ["C", "2i", 0.3889, 0.4132, 0.1421], ["C", "2i", 0.4624, 0.4936, 0.2542], ["C", "2i", 0.5016, 0.7312, 0.91], ["H", "2i", 0.0439, 0.3213, 0.4027], ["H", "2i", 0.1603, 0.217, 0.7032], ["H", "2i", 0.2301, 0.9051, 0.8911], ["H", "2i", 0.2448, 0.4636, 0.095], ["H", "2i", 0.3349, 0.0928, 0.779], ["H", "2i", 0.3334, 0.3856, 0.5502], ["H", "2i", 0.374, 0.6048, 0.2946], ["H", "2i", 0.4182, 0.8718, 0.4485], ["H", "2i", 0.4428, 0.2089, 0.002], ["O", "2i", 0.2697, 0.8785, 0.3924], ["O", "2i", 0.2669, 0.4947, 0.5769], ["O", "2i", 0.3452, 0.1607, 0.4782], ["Cl", "2i", 0.0591, 0.829, 0.1244]], "relaxed_in": "r²SCAN+rVV10", "starting_structure": "a measured one from the Crystallography Open Database"}, "values": {"mean_charges_e": {"C": 0.22, "H": 0.21, "O": -1.24, "Cl": -0.31}, "charges_of_unlike_sites_e": {"C1": 0.02, "C2": -0.02, "C3": 0.11, "C4": 1.58, "C5": 0.02, "C6": -0.04, "C7": 0.55, "C8": -0.03, "C9": -0.03, "C10": -0.01, "H1": 0.12, "H2": 0.09, "H3": 0.07, "H4": 0.08, "H5": 0.09, "H6": 0.64, "H7": 0.07, "H8": 0.66, "H9": 0.06, "O1": -1.23, "O2": -1.21, "O3": -1.27}, "mean_basin_volumes_Å3": {"C": 9.7, "H": 5.0, "O": 15.6, "Cl": 31.2}}, "ground_state": {"method": "r²SCAN+rVV10", "program": "our DFT code", "energy_above_hull_meV_per_atom": 209, "magnetic_order": "none"}, "notes_on_the_results": {"notes": ["The remaining notes are on the crystal's structure and ground state.", "Its volume ends 5% smaller than in the measured structure from which it began. The calculation leaves out thermal and zero-point expansion."]}, "run_times": {"this_property": ["Our DFT code, r²SCAN+rVV10 single point with Bader charges (46 atoms, 112 k-points): 23 s on 16 vCPUs (AMD EPYC)."]}}